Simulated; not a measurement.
{"formula": "La6CoRh2Au", "space_group": "R3", "property": "optical response and colour of a metal", "method": {"name": "r²SCAN", "program": "dft", "known_error": "In our tests on 21 metals, its reflectance near 633 nm missed the measured one by 4 percentage points in the median, but by 19 to 28 in copper, TiN and AuAl₂, and in an earlier test by 38 in VN."}, "notes": ["The spectrum is that of independent particles, without local fields or spin–orbit coupling. The free electrons' damping isn't calculated, but taken as 0.1 eV. The transitions between bands are smeared by 0.1 eV, and their lifetimes, which would smooth peaks and dips, are left out.", "A reflectance is a flat surface's at normal incidence, and the colour is that of its mirror reflection in daylight. They and ε are means over polarisations. The film is free-standing and has that mean ε, and the sunlight is AM1.5G. The sphere is far smaller than the wavelength, and a value for a range is a mean over photon energy.", "r²SCAN misplaces the f levels of La, so the transitions from or to them are unreliable.", "The lowest plasmon is taken as the first energy at which ε₁ rises through zero with an ε₂ under 2, or under 5 if that zero is sharp. The strongest peak of energy loss can lie far higher. Over 8 eV ε₁ often grazes zero, so the plasmon can be many eV wide, and another zero could have counted. Its energy hasn't been tested against measurement.", "The remaining notes are on the crystal's structure and ground state.", "r²SCAN puts the magnetic metals Cr, Fe and Co too low in energy beside many of their compounds, so one that has been made can seem unstable, most of all where that element is among its competing phases."], "structure": {"cell": {"a": 7.183, "c": 19.945}, "sites": [["La", "9b", 0.0022, 0.6518, 0], ["La", "9b", 0.0065, 0.364, 0.1743], ["Co", "3a", 0, 0, 0.5944], ["Rh", "3a", 0, 0, 0.2427], ["Rh", "3a", 0, 0, 0.7499], ["Au", "3a", 0, 0, 0.0925]], "relaxed_in": "r²SCAN", "starting_structure": "a calculated one from the Alexandria database"}, "values": {"unscreened_plasma_energy_of_free_electrons_eV": 2.08, "least_unscreened_plasma_energy_over_polarisations_eV": 1.97, "polarisation_of_plasmon_and_onset": "along c", "lowest_plasmon_eV": 10.74, "interband_onset_eV": null, "reflectance_percent": {"450 nm": 52, "550 nm": 53, "633 nm": 54, "650 nm": 54}, "permittivity_at_633_nm": {"ε1": -1.5, "ε2": 18}, "interband_ε2": {"0.5 eV": 65, "0.75 eV": 44, "1 eV": 38, "1.25 eV": 27, "1.5 eV": 25, "2 eV": 18, "3 eV": 13, "5 eV": 6.0}, "plasmonic_quality_−ε1/ε2_at_633_nm": 0.08, "colour_CIELAB": {"L*": 77, "a*": 0, "b*": 1, "C*": 1}, "sunlight_absorbed_by_an_opaque_piece_percent": 43, "daylight_through_a_10_nm_film_percent": 26, "width_of_hyperbolic_range_eV": 0.0, "absorption_of_a_small_sphere_in_water_um2_per_um3": {"400 to 700 nm": 17, "700 to 1350 nm": 5.5}, "mean_interband_ε2_from_800_to_2500_nm": 38}, "ground_state": {"method": "r²SCAN", "program": "dft", "energy_above_hull_meV_per_atom": 102, "magnetic_order": "none"}, "notes_on_the_results": {"notes": ["The free electrons' plasma energy is 2.08 eV (2.0 across c and 2.3 along c). The plasmon is given for light polarised along c, where the crystal conducts best. That polarisation's ε₁ first rises through zero at 0.74 eV, but with an ε₂ of 51 that is too damped to count as a plasmon. The lowest zero that is sharp, or has little loss, is the plasmon at 10.74 eV.", "For light polarised along c, the ε₂ of the transitions between bands is already over 1 at 0.3 eV, the lowest energy that is looked at, so no onset is given. A clear window, in which it stays under 1 just above the plasmon, is looked for only where the plasmon lies under 5 eV.", "At 633 nm, depending on the polarisation, it reflects 52% across c and 58% along c, a contrast of 7 points by the unrounded values.", "The absorption of a small sphere of it in water has no strong, clear peak between 0.5 and 5 eV, but rises to 87 μm² per μm³ by 5 eV. The sphere's plasmon needs ε₁ near −3.5 and a small ε₂.", "From 1.97 eV to 2.20 eV, ε₁ is negative for one polarisation and positive for another, and that is the widest of several such stretches. But to count as hyperbolic it has to be larger in size than ε₂ in both, and no such range is 0.05 eV wide. Within that stretch it comes nearest at 2.12 eV, where ε is 0.53 + 17i across c and −2.7 + 18i along c."]}, "run_times": {"this_property": ["r²SCAN single point with independent-particle optics (10 atoms, 6×6×6 k-mesh, 237 bands, k·p interpolation between the k-points): 5.0 min on 4 vCPUs (AMD EPYC)."]}}